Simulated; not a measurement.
{"subject": "InAlP₂ with C on 3.12% of the P sites (6.8×10²⁰ cm⁻³)", "series": ["Dopants on 3.12% of the P sites of InAlP₂ (6.8×10²⁰ cm⁻³)", "C on P in InAlP₂"], "host": {"name": "InAlP₂", "space_group": "P-4m2", "conventional_vectors_ang": {"a": [0.0, -4.016, 0.0], "b": [4.016, 0.0, 0.0], "c": [0.0, 0.0, 5.694]}, "about": "Its lattice was relaxed beforehand in our DFT code, with r²SCAN. It's an ordered model of an alloy whose real crystals are usually disordered.", "conduction_edge_at": "M", "valence_edge_at": "Γ"}, "cell": {"about": "One neutral dopant in a periodic cell with the undoped lattice, so the dopants form an ordered array, all of them substitutional, with no pairs, clusters or compensating defects. It doesn't show whether so much can be dissolved, or how much of it would be active in a real sample. In particular, one neutral dopant can't form a negative DX centre by taking another's electron.", "formula": "In16Al16P31C", "nearest_dopants_apart_ang": 11.4, "vectors_ang": [[0.0, 0.0, -11.388], [8.033, 8.033, 5.694], [8.033, -8.033, -5.694]]}, "structure": {"method": "r²SCAN in VASP 6.6.1 (our patched build), on a k-mesh of 3×3×3, through Γ, with our own optimiser. PBEsol first relaxed 6 starts with no symmetry in a cell of 64 atoms: the dopant on its site, with its neighbours moved out or in, with a bond broken in either of two ways, and shaken. r²SCAN then relaxed the lowest few there, each with the symmetry that it nearly had, and the best once more with no symmetry and a bond stretched. A form with less symmetry is taken only if it's lower by about 0.03 eV. In r²SCAN, a dopant whose valence differs from the replaced atom's began with a moment, and unless one is given lost it, or was lower without it. A hybrid's own relaxation, which wasn't run, might trap a carrier that this leaves free.", "site": "P site, beside 2 Al and 2 In", "point_group": "mm2", "keeps_the_site's_symmetry": true, "dopant's_move_ang": 0.05, "bonds_ang": ["Al 2.004", "Al 2.004", "In 2.236", "In 2.236"], "the_replaced_atom's_bonds_ang": ["Al 2.389", "Al 2.389", "In 2.538", "In 2.538"], "atoms_near_the_dopant_ang": ["C 0.000 0.000 0.000", "Al 1.698 0.000 1.063", "Al -1.698 0.000 1.063", "In 0.000 -1.756 -1.384", "In 0.000 1.756 -1.384", "P 1.974 -1.975 2.476", "P -1.974 -1.975 2.476", "P -1.974 1.975 2.476", "P 1.974 1.975 2.476", "P 3.919 0.000 -0.025", "P -3.919 0.000 -0.025", "P 0.000 3.979 -0.067", "P 0.000 -3.979 -0.067", "P 1.951 -1.985 -3.090", "P -1.951 -1.986 -3.090", "P -1.951 1.985 -3.090", "P 1.951 1.985 -3.090"]}, "lattice_strain": {"method": "r²SCAN in VASP 6.6.1 (our patched build): the doped cell's stress, less the undoped cell's and corrected for the plane waves' cutoff and the forces left on its atoms, over the host's stiffness. This is the strain that would free the cell, to first order, averaged over the dopant's orientations. It includes the free carriers' own effect. The bands below are at the undoped lattice, and the gap's further change is the undoped host's under this strain, in r²SCAN.", "known_error": "Against measured lattices, for 17 dopants in Si, Ge, diamond, GaAs, GaSb and two oxides, the median error in the strain over the dopants' density was 0.25 Å³, or 9%, with every sign right, which passed our check. In those oxides, Nb's in SrTiO₃ was 1% too large, and Sn's in In₂O₃ 37% too small. It has no layered host.", "mean_linear_strain_percent": -0.487, "by_axis_percent": {"across c": -0.594, "along c": -0.273}, "linear_strain_over_the_dopants'_density_ang3": -7.15, "gap's_further_change_eV": -0.036}, "bands": {"method": "Each method is a self-consistent run in VASP 6.6.1 (our patched build) on the structure above, with a Gaussian smearing of 0.08 eV and no spin–orbit coupling. Our own script unfolds its orbitals by projecting them on the host's Bloch states. A doped cell's band edge is where most of the weight of the host's edge state has gone, so the dopant's own states may lie in the gap beyond it. Where the dopant splits degenerate states, an edge or valley is the mean of those that fold onto one k-point of the cell. Changes are from the same cell with no dopant, and an edge's own shift is against the mean potential at the cores of the host's atoms beyond the dopant's neighbours. A share on an atom is that of the weight within all the atoms' spheres. Carriers count as free where over half of their orbital (or 35%, if that gives a whole number of them) lies on the host's few states nearest the edge, or nearly all on its nearest dozen, and the edge itself holds some. Two filled orbitals that share one such state evenly count as one. The plane waves reach 430 eV, with the PAW files Al_GW, C_GW, In_d_GW and P_GW. The undoped host's Fermi surface for that many carriers comes from fine k-meshes of its primitive cell, in the same method, at 0 K, and gives the rigid bands' values. The unfolded band's shift and slope at 4 pairs of k-points then give the values with the dopant, and those with the same carriers in a uniform background in its place. Those points lie away from the array's Bragg planes, on HSE06's surface for the nearest of 0.5, 1, 2 or 3 carriers in the cell. An ordered array also slows an orbital just by mixing in the host's states that it folds nearby, as a random alloy wouldn't. So the slope is divided by that which the same mixture of up to 14 of the nearest would have in the rigid bands. The Fermi level and the edges keep the array's repulsion between those states, except among nearly level ones, whose mean is taken. The optical mass is ne²/ε₀ωp², with ωp unscreened, so a measured plasma edge lies lower by about √ε∞. It has no enhancement by phonons. None of these functionals has the carriers' dynamical screening, which narrows a real doped crystal's gap, and only the hybrid has part of their exchange. The array folds host states near the valence edge onto each other, and the dopant's self-consistent potential mixes them. The scattering potential is the root-mean-square matrix element between those that first become nearly level, about 0.19 eV from the edge and 0.55 Å⁻¹ apart, times the cell's volume. Where a second band is nearly level at the same wavevector, the mean includes the element with it too, which may be zero by symmetry. In the Born approximation the rate of scattering between them goes as its square. It isn't a mobility, and says nothing of scattering between other states. It's left out where the dopant mixes them strongly with further levels.", "known_error": "The masses missed our check against measured plasma energies: for 10 pairs of host and dopant, HSE06's median error was 32%, and the meta-GGAs' 19 to 34%. In HSE06, Mo in In₂O₃ got no mass, and counts as a miss. P in Ge was within 1%, Sn in In₂O₃ about 10% too light, C in GaAs 45% too heavy, and Nb in SrTiO₃ 65% too light. Two labs' masses for Al in ZnO themselves differ by a factor of 1.8. The rise of the absorption edge, or of the Fermi level over the valence edge, missed our check: for 10 donors in oxides and GaN, HSE06's was always above the measured one, by a median of 0.24 eV, or 82%, and the meta-GGAs' by 0.23 to 0.29 eV. It had the right order in 39 of the 41 pairs of one lab's samples that differ by over 0.05 eV. The gap's narrowing by carriers missed our check: for Si in β-Ga₂O₃ and Zn in GaAs, HSE06 gave only about 12% of that inferred from measurements, and the meta-GGAs about 5%. In our tests on F in ZnO and Al in Si, a cutoff of 620 eV with finer grids moved the meta-GGAs' change of gap, Fermi level and mass by at most 1%. For Al in 54 atoms of Si, a finer k-mesh moved HSE06's by 3%, 1% and under 1%. The array's shape matters. For 147 dopants in two shapes of cell, scaled to one concentration, r²SCAN's change of gap differed by a median of 0.012 eV (28% of it), and for one in ten by over 0.04 eV, or more than its own size. Between two shapes of cell, for 120 donors and acceptors in r²SCAN, the dopant's effect on the Fermi level differed by a median of 0.006 eV (2% of its depth), and for one in ten by over 0.04 eV (9%). Its effect on the mass differed by under 4% of the mass for nine in ten.", "HSE06, a screened hybrid": {"k_mesh": "2×2×2, shifted off Γ", "spin": "It was run without spin.", "outcome": "Each dopant gives 1 free hole to the host's valence band, or 6.8×10²⁰ cm⁻³.", "undoped_gap_eV": 2.266, "gap_change_eV": -0.04, "conduction_edge": {"shift_eV": 0.052, "weight_kept_percent": 99, "on_the_dopant_percent": 1.3}, "valence_edge": {"shift_eV": 0.092, "weight_kept_percent": 99, "on_the_dopant_percent": 2.5}, "next_valleys": [{"band": "conduction", "at": "0.21 of the way from Γ to Z", "from_the_edge_when_undoped_eV": 0.136, "change_eV": -0.034}, {"band": "conduction", "at": "R", "from_the_edge_when_undoped_eV": 0.327, "change_eV": -0.039}], "free_holes": {"with_the_dopant": {"fermi_level_below_the_valence_edge_eV": 0.226, "fermi_level_below_the_conduction_edge_eV": 2.452, "optical_mass_in_electron_masses": 0.631, "unscreened_plasma_energy_eV": 1.22}, "undoped_in_a_uniform_background": {"gap_change_eV": -0.005, "fermi_level_below_the_valence_edge_eV": 0.233, "optical_mass_in_electron_masses": 0.616, "unscreened_plasma_energy_eV": 1.23}, "undoped_with_rigid_bands": {"fermi_level_below_the_valence_edge_eV": 0.219, "optical_mass_in_electron_masses": 0.631, "optical_mass_by_axis": {"across c": 0.6, "along c": 0.705}, "unscreened_plasma_energy_eV": 1.22, "states_at_the_fermi_level_per_eV_cm3": 6.5e+21}}, "band_at_the_fermi_surface": {"slope_over_the_undoped_band's": 1.0, "at_each_pair_of_k_points": [1.01, 1.01, 1.0, 0.99], "with_only_the_seven_nearest_put_down_to_the_array": 1.0, "with_the_array's_own_slowing": 0.99, "weight_kept_percent": 98, "on_the_dopant_percent": 2.4, "mostly_in_its_shell": "p", "on_the_replaced_atom_when_undoped_percent": 2.4}, "scattering_potential_for_holes_eV_ang3": 31.0}, "r²SCAN, a meta-GGA": {"k_mesh": "5×5×5, through Γ", "spin": "It was run without spin.", "outcome": "Each dopant gives 1 free hole to the host's valence band, or 6.8×10²⁰ cm⁻³.", "undoped_gap_eV": 1.92, "gap_change_eV": -0.005, "conduction_edge": {"shift_eV": 0.051, "weight_kept_percent": 99, "on_the_dopant_percent": 1.2}, "valence_edge": {"shift_eV": 0.056, "weight_kept_percent": 99, "on_the_dopant_percent": 2.7}, "next_valleys": [{"band": "conduction", "at": "0.21 of the way from Γ to Z", "from_the_edge_when_undoped_eV": 0.134, "change_eV": -0.032}, {"band": "conduction", "at": "R", "from_the_edge_when_undoped_eV": 0.267, "change_eV": -0.042}], "free_holes": {"with_the_dopant": {"fermi_level_below_the_valence_edge_eV": 0.205, "fermi_level_below_the_conduction_edge_eV": 2.119, "optical_mass_in_electron_masses": 0.678, "unscreened_plasma_energy_eV": 1.18}, "undoped_in_a_uniform_background": {"gap_change_eV": 0.028, "fermi_level_below_the_valence_edge_eV": 0.211, "optical_mass_in_electron_masses": 0.661, "unscreened_plasma_energy_eV": 1.19}, "undoped_with_rigid_bands": {"fermi_level_below_the_valence_edge_eV": 0.213, "optical_mass_in_electron_masses": 0.656, "optical_mass_by_axis": {"across c": 0.619, "along c": 0.743}, "unscreened_plasma_energy_eV": 1.2, "states_at_the_fermi_level_per_eV_cm3": 6.8e+21}, "rigid_bands'_change_with_spin_orbit_coupling": {"fermi_level's_depth_eV": 0.025, "optical_mass_percent": 3}}, "band_at_the_fermi_surface": {"slope_over_the_undoped_band's": 0.97, "at_each_pair_of_k_points": [0.96, 0.97, 0.97, 0.97], "with_only_the_seven_nearest_put_down_to_the_array": 0.96, "with_the_array's_own_slowing": 0.95, "weight_kept_percent": 98, "on_the_dopant_percent": 2.6, "mostly_in_its_shell": "p", "on_the_replaced_atom_when_undoped_percent": 2.4}, "scattering_potential_for_holes_eV_ang3": 29.0}, "TASK, a meta-GGA made for band gaps": {"k_mesh": "5×5×5, through Γ", "spin": "It was run without spin.", "outcome": "Each dopant gives 1 free hole to the host's valence band, or 6.8×10²⁰ cm⁻³.", "undoped_gap_eV": 2.321, "gap_change_eV": 0.0, "conduction_edge": {"shift_eV": 0.064, "weight_kept_percent": 99, "on_the_dopant_percent": 0.3}, "valence_edge": {"shift_eV": 0.064, "weight_kept_percent": 99, "on_the_dopant_percent": 2.8}, "next_valleys": [{"band": "conduction", "at": "0.21 of the way from Γ to Z", "from_the_edge_when_undoped_eV": 0.366, "change_eV": -0.038}, {"band": "conduction", "at": "R", "from_the_edge_when_undoped_eV": 0.37, "change_eV": -0.056}], "free_holes": {"with_the_dopant": {"fermi_level_below_the_valence_edge_eV": 0.211, "fermi_level_below_the_conduction_edge_eV": 2.532, "optical_mass_in_electron_masses": 0.662, "unscreened_plasma_energy_eV": 1.19}, "undoped_in_a_uniform_background": {"gap_change_eV": 0.019, "fermi_level_below_the_valence_edge_eV": 0.218, "optical_mass_in_electron_masses": 0.645, "unscreened_plasma_energy_eV": 1.21}, "undoped_with_rigid_bands": {"fermi_level_below_the_valence_edge_eV": 0.22, "optical_mass_in_electron_masses": 0.64, "optical_mass_by_axis": {"across c": 0.608, "along c": 0.718}, "unscreened_plasma_energy_eV": 1.21, "states_at_the_fermi_level_per_eV_cm3": 6.5e+21}}, "band_at_the_fermi_surface": {"slope_over_the_undoped_band's": 0.97, "at_each_pair_of_k_points": [0.97, 0.97, 0.97, 0.97], "with_only_the_seven_nearest_put_down_to_the_array": 0.96, "with_the_array's_own_slowing": 0.95, "weight_kept_percent": 97, "on_the_dopant_percent": 2.8, "mostly_in_its_shell": "p", "on_the_replaced_atom_when_undoped_percent": 2.5}, "scattering_potential_for_holes_eV_ang3": 30.0, "notes": ["This method puts another state lowest at the conduction edge's k-point than the others do, so its edge and its change of gap are that state's."]}, "LAK, a meta-GGA made for gaps and bonding": {"k_mesh": "5×5×5, through Γ", "spin": "It was run without spin.", "outcome": "Each dopant gives 1 free hole to the host's valence band, or 6.8×10²⁰ cm⁻³.", "undoped_gap_eV": 2.325, "gap_change_eV": -0.01, "conduction_edge": {"shift_eV": 0.053, "weight_kept_percent": 99, "on_the_dopant_percent": 1.0}, "valence_edge": {"shift_eV": 0.063, "weight_kept_percent": 99, "on_the_dopant_percent": 2.9}, "next_valleys": [{"band": "conduction", "at": "0.21 of the way from Γ to Z", "from_the_edge_when_undoped_eV": 0.137, "change_eV": -0.021}, {"band": "conduction", "at": "R", "from_the_edge_when_undoped_eV": 0.323, "change_eV": -0.051}], "free_holes": {"with_the_dopant": {"fermi_level_below_the_valence_edge_eV": 0.192, "fermi_level_below_the_conduction_edge_eV": 2.507, "optical_mass_in_electron_masses": 0.718, "unscreened_plasma_energy_eV": 1.14}, "undoped_in_a_uniform_background": {"gap_change_eV": 0.024, "fermi_level_below_the_valence_edge_eV": 0.199, "optical_mass_in_electron_masses": 0.699, "unscreened_plasma_energy_eV": 1.16}, "undoped_with_rigid_bands": {"fermi_level_below_the_valence_edge_eV": 0.201, "optical_mass_in_electron_masses": 0.695, "optical_mass_by_axis": {"across c": 0.662, "along c": 0.77}, "unscreened_plasma_energy_eV": 1.16, "states_at_the_fermi_level_per_eV_cm3": 7e+21}}, "band_at_the_fermi_surface": {"slope_over_the_undoped_band's": 0.97, "at_each_pair_of_k_points": [0.97, 0.97, 0.97, 0.97], "with_only_the_seven_nearest_put_down_to_the_array": 0.96, "with_the_array's_own_slowing": 0.95, "weight_kept_percent": 97, "on_the_dopant_percent": 2.9, "mostly_in_its_shell": "p", "on_the_replaced_atom_when_undoped_percent": 2.4}, "scattering_potential_for_holes_eV_ang3": 30.0}, "agreement": "The methods agree on the number of free carriers. At the undoped lattice the gap narrows in HSE06 and LAK, and changes by no more than 0.01 eV in r²SCAN and TASK. Against the rigid bands', the optical mass changes by no more than 8% in HSE06, r²SCAN, TASK and LAK."}, "repeat_in_a_second_code": {"method": "This case was drawn to be run in PBEsol in both VASP and Quantum ESPRESSO 7.5 (PseudoDojo's norm-conserving potentials, at 90 Ry), on the same structure and k-points. That tests the programs and potentials, and not the functional or our unfolding, since both take VASP's weights. Nor are these strains predictions, as the atoms aren't at rest in PBEsol.", "gap_change_eV": {"VASP": 0.0, "Quantum ESPRESSO": -0.001}, "valence_band's_slope_over_the_undoped_one's": {"VASP": 0.965, "Quantum ESPRESSO": 0.965, "difference_percent": 0}, "scattering_potential_for_holes_eV_ang3": {"VASP": 28, "Quantum ESPRESSO": 28, "difference_percent": 0}, "linear_strain_over_the_dopants'_density_ang3": {"VASP": -6.84, "Quantum ESPRESSO": -6.79, "difference_percent": 1}}, "run_times": ["PBEsol bands of the doped cell in Quantum ESPRESSO (64 atoms): 1,844 s on 32 vCPUs (Intel Xeon).", "PBEsol bands of the undoped cell in Quantum ESPRESSO (64 atoms): 2,335 s on 32 vCPUs (AMD EPYC)."]}